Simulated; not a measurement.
{"capacitor": "A film of tetragonal (P4mm) PbTiO₃ (001), 17 cation planes thick, ending in TiO₂, at the polar bulk's lattice, between Cu(001) electrodes", "model": "It's a periodic stack at 0 K, which starts as one domain with abrupt, coherent interfaces, though the search may move their outermost anions. One slab of the electrode joins the film's top to the next image's bottom, which shorts the capacitor. The cell's area is 15.0 Å², each plane has 1 of the film's cations, and the electrodes are strained onto it. All but three planes at each face of the film move sideways as one, so in its middle the octahedra can't tilt, nor the film polarise in its plane. Each electrode is centred on the fourfold axis of a simple perovskite's cell, and the stack is held to whatever symmetry it has.", "method": "Plane-wave PAW DFT in VASP 6.6.1 at 520 eV, with 9 irreducible k-points, Gaussian smearing of 0.15 eV and no spin. For each face the learned potential PET-MAD proposed structures, from the registries that keep a simple perovskite's fourfold axis, at one orientation of the electrode. The whole stack's atoms and its third cell vector were then relaxed in r²SCAN+rVV10, with PET-MAD proposing the steps. Every other method is a single point on that structure. A barrier is the distance from the Fermi level to the film's band edge, extrapolated to its outermost cations along the straight line of the electrostatic potential at its middle's atoms, whose slope is the field. In a polar (001) fluorite that line is fitted with a tail from each face, which falls to 31% a plane, so its field is the one that the middle would have without the faces' distortions. r²SCAN+rVV10's edges are those of a crystal that repeats the film's middle, on a Γ-centred mesh and without spin–orbit coupling. Each other method's edges are those, moved by its difference from r²SCAN+rVV10 in the bulk. r²SCAN+rVV10, PBEsol, LDA and RPBE, whose gaps are too small, are each self-consistent in the whole stack. The values with HSE06's edges keep r²SCAN+rVV10's potential and Fermi level in the stack. HSE06's shift of the bulk's edges is calculated with the PAW file Pb_d, and everything else with Pb_d_GW. The polarisation is the Berry phase of the crystal that repeats the middle, and the displacement field adds the electrons' response to the film's field, by PBEsol's optical permittivity. A layer's offset is null where it lacks a fifth or more of the bulk's anions. A contact is a pair within 1.2 times the sum of its covalent radii, and isn't a bond where anions lie between two metals.", "known_errors": "These ideal interfaces miss our marks against measured ones, which are rough, oxidised and full of defects. Our 52 barriers with HSE06's edges are a mean of 0.6 eV (28%) off, counting three that we couldn't calculate as wholly wrong, and their changes between electrodes 0.47 eV (94%), with 71% of signs right. In GaN the Fermi level always came out too near the valence band, by up to 1.2 eV. In our own tests, HSE06 in the whole stack differed from its edges alone by a mean of 0.15 eV, and by up to 0.7 (25%). An electrode twice as thick moved two stacks' barriers by up to 0.07 eV (3%), and Quantum ESPRESSO matched VASP's PBEsol barriers to a mean of 0.01 eV (under 1%). The barriers' changes on switching also miss our mark. Eight are a mean of 0.7 eV (130%) from measured ones, which is worse than guessing no change. SrRuO₃'s screening length on BaTiO₃ is 2.1 and 3.4 times two measured ones. An electrode twice as thick moved two stacks' changes by 0.05 eV (14 and 10%). Faces of nearly the same energy can have very different barriers, and the search can miss a lower one. Between HfO₂, Hf₀.₅Zr₀.₅O₂ and ZrO₂ on one electrode, beyond the usual shift between those films, 30% of the barriers differed by over 0.25 eV (14% of their mean), and the worst by 2.5 eV, which can reverse the change on switching. So such a difference may come from the face that was found, and not from the film or electrode.", "numerical_checks": "The relaxation took 16 DFT points, and left a largest force of 0.004 eV/Å. A single point with spin ended with moments of up to 0.24 µB, on Ti, and an energy 0.010 eV a cell lower. A finer k-mesh moves PBEsol's barriers by up to 0.052 eV (3.1% of its gap), and the voltage across the film from -0.942 to -0.910 V (by 3%).", "doubts": ["The electrode is strained by up to 8.7%.", "Some of these results are doubtful; see the notes after them."], "the_film's_bulk": {"lattice": "stress-free", "atoms_in_its_cell": 5, "that_cell's_r²SCAN+rVV10_edges_A": [3.879, 3.879, 4.179], "angles_deg": [90.0, 90.0, 90.0], "gaps_eV": {"r²SCAN+rVV10": 2.04, "PBEsol": 1.7, "LDA": 1.64, "RPBE": 1.78, "TASK": 2.55, "HSE06": 2.94}, "the_polar_phase's_r²SCAN+rVV10_polarisation_across_the_film_uC_per_cm2": 91.8, "its_PBEsol_optical_permittivity": 6.77}, "the_electrodes": {"crystal": "fcc Cu", "face": "Cu(001)", "r²SCAN+rVV10_bulk_a_b_c_A": [3.569, 3.569, 3.569], "principal_strains_to_fit_the_film_percent": [8.7, 8.7], "atomic_planes": 6, "atoms_in_its_first_plane": {"Cu": 2}}, "on_switching": {"about": "The downward state is the upward one inverted. Each electrode keeps one registry in both polarities, but its bonding can change. The effective screening length is ε₀ times the barrier's change over the displacement field's, and is negative where that bonding outweighs the imperfect screening.", "either_electrode": {"electron_barrier_with_the_polarisation_pointing_away_less_towards_it_eV": {"the_methods_agree_in_sign": "yes", "PBEsol_on_a_finer_k-mesh": 0.91, "r²SCAN+rVV10_with_spin": 1.03}}}, "polarised_upwards": {"outcome": "It stays polar, with 74% of the bulk's polarisation across its middle.", "between_the_outermost_cation_planes_A": 32.26, "barriers_at_the_bottom_and_top_eV": {"HSE06's edges on r²SCAN+rVV10's line-up": {"for_electrons": [1.1], "for_holes": [1.76]}, "r²SCAN+rVV10": {"for_electrons": [0.57, -0.51], "for_holes": [1.39, 2.46]}, "PBEsol": {"for_electrons": [0.45, -0.49], "for_holes": [1.16, 2.1]}, "LDA": {"for_electrons": [0.42, -0.48], "for_holes": [1.14, 2.04]}, "RPBE": {"for_electrons": [0.47, -0.48], "for_holes": [1.22, 2.18]}, "PBEsol_on_a_finer_k-mesh": {"for_electrons": [0.47, -0.44], "for_holes": [1.14, 2.05]}, "r²SCAN+rVV10_with_spin": {"for_electrons": [0.56, -0.48], "for_holes": [1.4, 2.44]}}, "r²SCAN+rVV10_in_the_middle": {"upward_polarisation_of_its_structure_at_no_field_uC_per_cm2": 68.0, "upward_displacement_field_uC_per_cm2": 66.0, "strain_across_the_film_percent": -2.7}, "r²SCAN+rVV10_cation_planes_from_the_bottom": {"height_A": [0.0, 2.07, 4.04, 6.16, 8.11, 10.23, 12.17, 14.3, 16.24, 18.37, 20.31, 22.43, 24.35, 26.46, 28.34, 30.45, 32.26], "cations'_offset_above_their_layer's_anions_A": [0.29, 0.28, 0.26, 0.31, 0.25, 0.32, 0.25, 0.32, 0.25, 0.32, 0.25, 0.31, 0.23, 0.27, 0.16, 0.22, 0.04], "that_offset_in_the_bulk_A": [0.34, 0.47, 0.34, 0.47, 0.34, 0.47, 0.34, 0.47, 0.34, 0.47, 0.34, 0.47, 0.34, 0.47, 0.34, 0.47, 0.34], "states_at_the_Fermi_level_per_eV_and_cation": [0.052, 0.0094, 0.0051, 0.00032, 0.00021, 4.5e-05, 0.00034, 0.00028, 0.02, 0.0017, 0.2, 0.0043, 0.54, 0.0079, 0.97, 0.034, 1.1], "cations'_mean_Bader_charge_e": [2.23, 1.44, 2.31, 1.43, 2.31, 1.43, 2.31, 1.43, 2.31, 1.43, 2.31, 1.43, 2.3, 1.43, 2.28, 1.42, 2.08]}, "r²SCAN+rVV10_interfaces": {"bottom": {"outermost_cations_to_the_electrode's_first_plane_A": 2.22, "that_plane's_buckling_A": 0.0, "outermost_non-metals'_heights_beyond_those_cations_A": {"O": [0.28, 0.29]}, "contacts_from_the_film_to_the_electrode": [{"pair": "O–Cu", "per_nm2": 13.3, "shortest_and_mean_A": [1.94, 1.94]}, {"pair": "Ti–Cu", "per_nm2": 26.6, "shortest_and_mean_A": [2.95, 2.95]}], "Bader_charge_of_the_electrode's_nearer_half_e_per_nm2": 2.58, "outermost_non-metals'_mean_Bader_charges_e": {"O": -1.21}, "search": "Of 4 structures relaxed on PET-MAD, no other was distinct and low enough to try in DFT."}, "top": {"outermost_cations_to_the_electrode's_first_plane_A": 1.99, "that_plane's_buckling_A": 0.0, "outermost_non-metals'_heights_beyond_those_cations_A": {"O": [-0.04, -0.04]}, "contacts_from_the_film_to_the_electrode": [{"pair": "O–Cu", "per_nm2": 13.3, "shortest_and_mean_A": [2.03, 2.03]}, {"pair": "Ti–Cu", "per_nm2": 33.2, "shortest_and_mean_A": [2.78, 2.92]}], "Bader_charge_of_the_electrode's_nearer_half_e_per_nm2": 0.86, "outermost_non-metals'_mean_Bader_charges_e": {"O": -1.24}, "search": "Of 4 structures relaxed on PET-MAD, no other was distinct and low enough to try in DFT."}}, "r²SCAN+rVV10_structure": {"formula": "Ti9O26Pb8Cu12", "cell_A": [[3.879, 0.0, 0.0], [0.0, 3.879, 0.0], [0.0, -1.939, 44.135]], "atoms_x_y_z_A": "Cu 1.94 0.00 -5.30; Cu 0.00 1.94 -5.29; Cu 0.00 0.00 -3.78; Cu 1.94 1.94 -3.75; Cu 1.94 0.00 -2.22; Cu 0.00 1.94 -2.22; O 1.94 0.00 -0.29; O 0.00 1.94 -0.28; Ti 1.94 1.94 0.00; O 1.94 1.94 1.80; Pb 0.00 0.00 2.07; O 1.94 0.00 3.78; O 0.00 1.94 3.78; Ti 1.94 1.94 4.04; O 1.94 1.94 5.85; Pb 0.00 0.00 6.16; O 1.94 0.00 7.85; O 0.00 1.94 7.86; Ti 1.94 1.94 8.11; O 1.94 1.94 9.92; Pb 0.00 0.00 10.23; O 1.94 0.00 11.92; O 0.00 1.94 11.92; Ti 1.94 1.94 12.17; O 1.94 1.94 13.99; Pb 0.00 0.00 14.30; O 1.94 0.00 15.99; O 0.00 1.94 15.99; Ti 1.94 1.94 16.24; O 1.94 1.94 18.06; Pb 0.00 0.00 18.37; O 1.94 0.00 20.06; O 0.00 1.94 20.06; Ti 1.94 1.94 20.31; O 1.94 1.94 22.13; Pb 0.00 0.00 22.43; O 1.94 0.00 24.12; O 0.00 1.94 24.12; Ti 1.94 1.94 24.35; O 1.94 1.94 26.19; Pb 0.00 0.00 26.46; O 1.94 0.00 28.18; O 0.00 1.94 28.18; Ti 1.94 1.94 28.34; O 1.94 1.94 30.23; Pb 0.00 0.00 30.45; O 1.94 0.00 32.23; O 0.00 1.94 32.23; Ti 1.94 1.94 32.26; Cu 1.94 0.00 34.26; Cu 0.00 1.94 34.26; Cu 1.94 1.94 35.75; Cu 0.00 0.00 35.81; Cu 0.00 1.94 37.31; Cu 1.94 0.00 37.32"}}, "notes_on_the_results": {"doubts": ["In this stack, in r²SCAN+rVV10 a band edge at a face is past the Fermi level, so carriers have spilled into the film and fill its middle. "]}, "run_times": ["r²SCAN+rVV10 relaxation of the film's bulk crystal in VASP (5 atoms): 538 s on 32 vCPUs (AMD EPYC).", "r²SCAN+rVV10, PBEsol, LDA, RPBE, TASK band edges of the film's bulk crystal in VASP (5 atoms): 48 s on 32 vCPUs (AMD EPYC).", "r²SCAN+rVV10, HSE06 band edges of the film's bulk crystal in VASP (5 atoms): 689 s on 32 vCPUs (AMD EPYC).", "r²SCAN+rVV10 Berry phases and PBEsol optical permittivity of the film's bulk crystal in VASP (5 atoms): 880 s on 32 vCPUs (AMD EPYC).", "r²SCAN+rVV10 relaxation of an electrode's bulk crystal in VASP (4 atoms): 247 s on 16 vCPUs (AMD EPYC).", "search for an interface's structure with the learned potential PET-MAD, 2 runs (30 atoms): 25 to 26 s each on 8 vCPUs (Intel Xeon).", "first relaxation of a capacitor with the learned potential PET-MAD (55 atoms): 12 s on 8 vCPUs (Intel Xeon).", "r²SCAN+rVV10 relaxation of a capacitor in VASP, with steps from PET-MAD, 4 runs (55 atoms): 1,346 to 3,387 s each on 32 vCPUs (AMD EPYC).", "r²SCAN+rVV10 single point of a capacitor in VASP, with Bader charges by critic2, 3 runs (55 atoms): 456 to 1,080 s each on 32 vCPUs (AMD EPYC).", "PBEsol, LDA, RPBE single points of a capacitor in VASP (55 atoms): 386 s on 32 vCPUs (Intel Xeon).", "PBEsol single point of a capacitor in VASP (55 atoms): 791 s on 32 vCPUs (AMD EPYC).", "r²SCAN+rVV10 single point of a capacitor with spin in VASP (55 atoms): 1,350 s on 32 vCPUs (AMD EPYC).", "single points of a capacitor in VASP, with no result: 613 s on 32 vCPUs (AMD EPYC).", "r²SCAN+rVV10 band edges and Berry phase of a crystal that repeats the film's middle in VASP (5 atoms): 148 s on 32 vCPUs (AMD EPYC)."]}